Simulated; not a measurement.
{"fragment": "Ti(CH3NCH2)(N(CH3)2)3", "formula": "TiC8H23N4", "face": "C54-TiSi₂(131)", "about": "Part of a network of reactions for the thermal atomic layer deposition of TiSi2 on itself. The slab was cut from the crystal at rev-vdW-DF2's lattice (a = 4.805, b = 8.267, c = 8.541 Å), and is 7.5 Å thick, with its lowest 50% of atoms held and Si and Ti outermost. In rev-vdW-DF2 its surface energy is 10% above that of the lowest face that was tried, (111), at chemical potentials midway between those of the film's equilibria with its two neighbouring solids. In rev-vdW-DF2's tests of this slab with Cl, CO and an adatom, a finer k-mesh than the energies' moved an energy of adsorption by up to 0.01 eV (0.8%), a wider cell (where the site was the same) by 0.008 eV (0.5%), and more held layers by 0.01 eV (0.7%), where the percentages are of those energies' mean size. By rev-vdW-DF2's static energies this ending would take up more Si even at the film's Si-poor limit, so a lone fragment here binds to a face that would probably be partly covered. The film is taken to be this form of the crystal, though it may grow in another, or be amorphous.", "method": "Plane-wave PAW DFT. rev-vdW-DF2 made the structures and vibrations, from starts that learned potentials proposed, and r²SCAN+rVV10, optB88-vdW and RPBE are single points on those structures. optB88-vdW is close kin to rev-vdW-DF2, so their agreement shows little, and RPBE has no dispersion, so it binds large fragments too weakly. A star marks what is adsorbed. Each fragment is alone in its cell on a clean face, where a film that grows is crowded and rough. Energies are electronic, with no zero-point energy unless they say so. The slab is Ti40Si80, with its lowest 60 atoms held, in a cell of 1.84 nm² by 27.5 Å, with a dipole correction. Its k-mesh is 2×2 shifted for structures and 3×3 for energies, which are extrapolated from a Gaussian smearing of 0.2 eV. Each energy had a search for lower electronic states. rev-vdW-DF2's also tested for a magnet, and the other methods have spin only where it found one. Free molecules and solids were relaxed in rev-vdW-DF2 too, in cells and meshes of their own, and each method has one cutoff for them and the slab. Atoms count as bonded within 1.22 times the sum of their covalent radii plus 0.1 Å, and hollows of different stacking aren't told apart. Wavenumbers are with the slab held still, so by the reduced mass the stretch of a bond to one of its atoms is too low, by up to about half where that atom is much the lighter.", "search": "The learned potential PET-MAD relaxed 112 starts, which were made by docking it at random sites. It then tried 96 changes to the lowest. Another learned potential relaxed 144 more starts. DFT relaxed 4 of the proposed structures.", "known_errors": ["Against 9 binding energies of H, O and small molecules on Ru, Rh and Ir, derived from measurements, the mean absolute error was 0.33 eV (29% of the mean size) in rev-vdW-DF2, 0.49 (43%) in r²SCAN+rVV10, 0.33 (29%) in optB88-vdW and 0.29 (25%) in RPBE. In rev-vdW-DF2, all of them were too strong. RPBE's error is mostly that of NH₃ and two alkanes, which it binds too weakly or not at all. In rev-vdW-DF2, 7 differences between them of over 0.2 eV (0.61 on average) were 25% off, and 100% had the right sign. So rev-vdW-DF2 missed our pass mark (0.2 eV and 25%, with differences under 50% off and 85% right in sign). Trends between faces are barely tested. No measured case had a halogen, a precursor or a large ligand, or was on Mo or a compound.", "In all 26 whole reactions that were checked against tabulated enthalpies (of metal halides, carbonyls and RuO₄), all four methods put the way from the gaseous precursor to the film too far uphill, by a mean 1.6 to 1.9 eV a molecule (47% to 57% of the mean size). Their spread doesn't show this error, and how it's shared among the steps is unknown.", "A random 75 early fragments were searched again, about three times as hard and from another seed. In rev-vdW-DF2 that found a state over 0.1 eV lower (3% of a mean formation energy) in 6 of them, by at most 0.8 eV. The larger ones among them had had about 50 to 65 starts on PET-MAD, where later ones have 112."], "first_starts_that_became_something_else_on_PET-MAD": {"Ti(CH3NCH2)(N(CH3)2)2* + N(CH3)2*": 19, "Ti(N(CH3)2)3* + CH3NCH2*": 7}, "formation_energy_eV": {"reaction": "Ti(solid) + 8 CH4(g) + 4 NH3(g) → Ti(CH3NCH2)(N(CH3)2)3* + 10.5 H2(g)", "rev-vdW-DF2": 2.87, "r²SCAN+rVV10": 3.55, "optB88-vdW": 2.49, "RPBE": 7.75, "range": "5.26 eV, 126% of their mean size (1.06 eV without RPBE)", "signs": "agree"}, "in_rev-vdW-DF2": {"bonded": "Ti to 2 Si and 2 Ti; C to 1 Si and 1 Ti; H to 1 Ti (×2); N to 1 Si; N to 1 Ti (×2); C to 1 Ti", "bonds_to_the_slab_Å": {"Ti1–Si(s)": [2.72, 2.79], "Ti1–Ti(s)": [3.14, 3.31], "C2–Si(s)": [2.0], "C2–Ti(s)": [2.53], "H3–Ti(s)": [2.04], "N5–Si(s)": [1.89], "N14–Ti(s)": [2.13], "N23–Ti(s)": [2.12], "C24–Ti(s)": [2.52], "H25–Ti(s)": [2.09]}, "own_bonds_Å": {"C2–H3": 1.15, "Ti1–N5": 2.17, "C2–N5": 1.47, "N5–C6": 1.48, "Ti1–N14": 2.19, "C10–N14": 1.48, "N14–C15": 1.48, "Ti1–N23": 2.12, "C19–N23": 1.47, "N23–C24": 1.47, "Ti1–N32": 1.97, "C28–N32": 1.45, "N32–C33": 1.46}, "bader_charge_e": -1.25, "bader_charges_e": {"Ti1": 1.75, "C2": -0.32, "N5": -1.35, "C6": 0.3, "C10": 0.28, "N14": -1.17, "C15": 0.28, "C19": 0.3, "N23": -1.16, "C24": 0.25, "C28": 0.35, "N32": -1.07, "C33": 0.33}, "work_function_eV": {"clean": 4.37, "with_it": 3.48}, "d_band_centre_of_the_bonded_atoms_when_clean_eV": 1.04, "largest_move_of_a_slab_atom_Å": 0.22, "poses_and_their_eV_above_it_on_the_structures_mesh": [["Ti to 2 Si and 2 Ti; C to 1 Si and 1 Ti; H to 1 Ti (×2); N to 1 Si; N to 1 Ti (×2); C to 1 Ti", 0.0], ["Ti to 3 Si and 2 Ti; C to 1 Si; N to 1 Si; C to 1 Ti; H to 1 Ti; N to 1 Ti (×2)", 0.06], ["Ti to 3 Si and 2 Ti; C to 1 Si; N to 1 Si; N to 1 Ti (×2); C to 1 Ti; H to 1 Ti", 0.06], ["Ti to 2 Si and 3 Ti; C to 1 Si; N to 1 Ti (×3); C to 1 Ti; H to 1 Ti", 0.26]], "structure_Å": "Ti1 0.00 0.00 2.05; C2 2.99 -0.03 1.50; H3 2.53 1.01 1.35; H4 3.60 0.15 2.41; N5 1.91 -0.99 1.73; C6 2.32 -2.12 2.59; H7 1.61 -2.94 2.50; H8 3.31 -2.50 2.26; H9 2.39 -1.81 3.65; C10 -1.70 2.29 2.92; H11 -2.51 1.71 2.47; H12 -2.02 3.35 2.93; H13 -1.57 1.96 3.97; N14 -0.43 2.14 2.17; C15 0.55 3.01 2.86; H16 1.57 2.84 2.50; H17 0.51 2.85 3.95; H18 0.31 4.08 2.68; C19 -2.87 -0.94 2.66; H20 -3.26 -0.11 2.06; H21 -2.79 -0.61 3.71; H22 -3.62 -1.75 2.60; N23 -1.59 -1.40 2.11; C24 -1.23 -2.75 2.56; H25 -0.83 -3.39 1.71; H26 -0.42 -2.77 3.30; H27 -2.11 -3.29 2.95; C28 -0.48 -0.81 5.09; H29 -1.37 -1.35 4.75; H30 0.17 -1.54 5.62; H31 -0.81 -0.07 5.85; N32 0.23 -0.17 4.00; C33 1.42 0.46 4.55; H34 2.08 -0.28 5.05; H35 2.02 0.96 3.78; H36 1.16 1.22 5.32; Si(s) -0.49 0.21 -0.62; Ti(s) -0.51 2.63 0.10; Ti(s) -1.32 -2.11 0.13; Si(s) 1.25 -1.45 0.02; Ti(s) 2.13 1.00 -0.65; Si(s) 4.22 -0.54 0.01"}, "run_times": ["a search for a fragment's poses with the learned potential PET-MAD (156 atoms): 1,725 s on 16 vCPUs (AMD EPYC).", "relaxations with a learned potential, and not DFT (156 atoms): 32 s on one shared H100.", "rev-vdW-DF2 relaxation of a slab, 5 runs (120 to 156 atoms): 102 to 685 s each on 16 vCPUs (AMD EPYC, Intel Xeon).", "rev-vdW-DF2 single point on a slab, with a search for lower electronic states, 4 runs (120 to 156 atoms): 76 to 2,983 s each on 16 vCPUs (AMD EPYC, Intel Xeon).", "r²SCAN+rVV10 single point on a slab, with a search for lower electronic states, 2 runs (120 to 156 atoms): 217 to 424 s each on 16 vCPUs (AMD EPYC).", "optB88-vdW single point on a slab, with a search for lower electronic states, 2 runs (120 to 156 atoms): 109 to 125 s each on 16 vCPUs (AMD EPYC).", "RPBE single point on a slab, with a search for lower electronic states, 2 runs (120 to 156 atoms): 121 to 221 s each on 16 vCPUs (AMD EPYC, Intel Xeon).", "rev-vdW-DF2 force constants of an adsorbate by finite differences in the DFT code, 6 runs (156 atoms): 1,278 to 3,136 s each on 16 vCPUs (AMD EPYC, Intel Xeon)."]}